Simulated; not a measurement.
{"formula": "Y4SiI5", "space_group": "C2/m", "property": "Bader charges", "method": {"name": "r²SCAN+rVV10, with Bader's analysis of the density", "program": "our DFT code", "known_error": "In our tests on over 100 crystals, our DFT code's and VASP's mean charges of an element differed by 0.01 e in the median, and by about 0.3 e at most, in perchlorates, where our DFT code's match a calculation with all the electrons."}, "notes": ["Sites are numbered by element in the order of the structure's list, and are given only where an element's atoms differ by 0.05 e or more.", "A Bader charge is not an oxidation state: in a salt it's usually smaller, and in an alloy it also counts how the atoms share the space.", "Our own script averages the atoms' charges, and gives any maximum of the density on a bond between two like atoms of a non-metal or metalloid to those atoms.", "Electrons between the atoms, as in an electride, count as an atom's unless the density has a maximum there.", "The values leave out spin–orbit coupling."], "values": {"mean_charges_e": {"Y": 1.62, "Si": -2.55, "I": -0.79}, "charges_of_unlike_sites_e": {"I1": -0.81, "I2": -0.81, "I3": -0.76}, "mean_basin_volumes_Å3": {"Y": 17.4, "Si": 35.3, "I": 45.2}}, "structure": {"cell": {"a": 18.84, "b": 4.172, "c": 8.661, "beta": 103.09}, "sites": [["Y", "4i", 0.1468, 0, 0.0757], ["Y", "4i", 0.4994, 0, 0.7885], ["Si", "2a", 0, 0, 0], ["I", "2c", 0, 0, 0.5], ["I", "4i", 0.328, 0, 0.1747], ["I", "4i", 0.331, 0, 0.6566]], "relaxed_in": "r²SCAN+rVV10", "starting_structure": "a calculated one, made by putting other elements into a structure from the Materials Project or the Crystallography Open Database and relaxing it with the learned potential PET-OMat"}, "ground_state": {"method": "r²SCAN+rVV10", "program": "our DFT code", "energy_above_hull_meV_per_atom": 0, "magnetic_order": "none"}, "run_times": {"this_property": ["Our DFT code, r²SCAN+rVV10 single point with Bader charges (10 atoms, 288 k-points): 18 s on 16 vCPUs (Intel Xeon)."]}}